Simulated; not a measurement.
{"material": "amorphous SiO₂/largely crystalline HfO₂ with an oxide layer of 50% Al and 50% B", "family": "dipole layers between amorphous silica and largely crystalline hafnia", "design": {"dopant": "Al", "codopant": "B", "share": 50}, "added_cations_1e14_per_cm2": {"Al": 3.63, "B": 3.63}, "method": "Learned potentials made this structure. NEP89 quenched the two films, and PET-MAD relaxed them, and then, with every mass set to 25 u, melted the middle of the stack at 5000 K, held it at 3200 K for 4.5 ps, cooled it to 1400 K in 9 ps and then to 100 K, and relaxed it. r²SCAN at 500 eV (PAW, Γ point, dipole correction) then relaxed it for up to 12 steps, towards 0.12 eV/Å. Atoms tagged 0 stayed where the potentials put them, and those tagged 2 moved as one body. The undoped stacks' and crystalline oxides' values were calculated beforehand in the DFT code, with the same PAW files. A threshold shift is the vacuum step of a blank, which is the same stack with a layer of HfO₂, less this stack's.", "check_against_measurements": "This method missed its check: for six elements, differences between mean shifts were 0.32 V off, where 0.25 was allowed and predicting no change gives 0.44. That supports a large change's direction, and not its size. The other quantities are unchecked. Measured with Al alone, in other stacks: +40 mV for each 10¹⁴/cm² (Suarez-Segovia et al., IEEE Electron Device Letters), and +0.12 V for 0.56 nm of its oxide (Zheng et al., IEEE Transactions on Electron Devices, 2022). No measured shift was compared for B.", "limits": "There is no silicon channel, gate metal or fixed charge, and the layer was put at the interface by hand. The potentials have no explicit long-range electrostatics. PET-MAD's energies favour large dipoles more than r²SCAN's do, so it probably exaggerates differences between layers. The slab's free faces can set its gap. The melt's height is fixed by an assumed volume for each oxide, which the added thickness mostly repeats.", "note": "This is one small glass. Its step scatters from glass to glass by 0.6 to 1.2 V, depending on the layer, so only the mean of many is a prediction. A state's shares are as the DFT code divides it among the atoms, and another division would give other shares.", "zero_of_the_shifts": "The blank only adds HfO₂ to HfO₂, which should shift nothing, yet its vacuum step lies 0.26 ± 0.05 V from that of the stack with no layer, for an unknown cause. So the zero of these shifts is unsure by about that much, and those from the blank were mostly more negative than the measured ones.", "threshold_shift_of_all_cells_V": {"mean": 0.003, "standard_error": 0.094, "cells": 128, "mean_from_the_stack_with_no_layer": 0.268}, "r2SCAN": {"vacuum_step_hafnia_less_silica_eV": -1.947, "slab_gap_eV": 3.944, "highest_filled_state_shares": {"O": 0.95, "Si": 0.03, "Hf": 0.0, "Al": 0.01, "B": 0.0}, "lowest_empty_state_shares": {"O": 0.42, "Si": 0.0, "Hf": 0.58, "Al": 0.0, "B": 0.0}, "threshold_shift_V": 0.94, "largest_force_left_eV_per_angstrom": 0.098, "dopants": {"Al": {"effective_coordination_number": 4.11, "oxygen_bond_angstrom": 1.794, "share_of_its_oxygens_on_Si": 0.14, "share_of_its_oxygens_on_Hf": 0.71}, "B": {"effective_coordination_number": 3.14, "oxygen_bond_angstrom": 1.399, "share_of_its_oxygens_on_Si": 0.23, "share_of_its_oxygens_on_Hf": 0.62}}, "Si_O_Si_bridges": 45, "oxygens_on_one_Si": 6, "O_O_bonds": 0}, "structure_from_the_learned_potentials": {"cell_angstrom": [10.5, 10.5, 29.0], "elements": "O Si O Si O O O O O O Si O Si O O O O Si O Si O O O Si O O Si O O O O Si Si Si O O Si O Si O O O O O O O Si Si Si O Si O Si Si O Si O O O O Si O Si Si O O O O O O Si O O Hf O O Hf Hf Hf Hf O Hf O O Hf O Hf Hf Hf Hf O Hf O O O Hf O O Hf Hf O O O O O O O O O O O Hf Hf O O O O O Hf O Hf Hf O Hf Hf O O O Hf O O O O O O O Hf O O O O O O O O Al O B O B Al O Al B O O O Al O O O O O B", "tags": "01110011101001001010010001100110000011100011000111010000011110111111101121121222211212222111122112211222212212121121222121121112222112111112121111111111111111111111", "positions_angstrom": [[3.092, 1.121, 7.849], [0.481, 8.786, 11.772], [5.492, 5.87, 9.84], [5.965, 9.074, 11.117], [2.183, 6.984, 6.058], [3.866, 6.94, 8.099], [1.802, 2.249, 9.831], [10.369, 8.142, 10.388], [2.878, 0.925, 11.812], [9.058, 6.115, 8.767], [2.937, 9.984, 11.033], [5.565, 9.463, 7.691], [1.804, 0.98, 8.815], [7.607, 5.803, 11.631], [3.583, 2.873, 6.035], [0.832, 9.074, 6.696], [9.377, 1.39, 10.148], [8.568, 6.41, 7.257], [2.109, 10.134, 9.642], [7.041, 9.083, 8.252], [3.903, 4.361, 8.332], [10.459, 8.252, 13.171], [1.005, 6.893, 8.37], [4.42, 4.039, 6.818], [9.868, 6.897, 6.367], [5.821, 7.643, 11.829], [7.047, 1.188, 12.224], [9.535, 0.22, 5.688], [8.294, 2.97, 8.318], [0.566, 2.301, 12.112], [4.484, 9.613, 10.765], [8.001, 0.454, 6.221], [0.483, 0.132, 6.423], [3.167, 1.306, 6.244], [6.786, 10.088, 5.483], [8.024, 4.979, 6.634], [3.289, 5.154, 12.011], [4.918, 5.247, 12.265], [9.078, 5.055, 11.573], [7.524, 7.674, 7.499], [7.779, 2.079, 6.042], [0.487, 0.898, 7.87], [6.937, 8.901, 9.824], [0.685, 6.385, 14.749], [7.997, 10.326, 7.75], [5.934, 3.531, 7.025], [3.774, 6.914, 6.454], [8.238, 2.507, 9.893], [2.052, 2.291, 11.451], [2.136, 8.797, 11.787], [7.532, 3.424, 6.966], [2.993, 5.629, 15.413], [3.947, 5.738, 9.205], [5.308, 9.598, 6.094], [4.627, 8.132, 5.742], [0.841, 7.464, 6.846], [4.285, 0.281, 5.676], [6.898, 1.94, 10.736], [6.748, 10.106, 12.06], [0.066, 10.328, 11.729], [9.9, 1.254, 11.692], [4.343, 5.45, 5.99], [10.369, 6.734, 9.57], [6.017, 6.094, 11.379], [8.723, 3.736, 10.773], [8.476, 6.088, 14.729], [6.706, 0.843, 15.689], [2.975, 5.75, 10.495], [8.604, 1.404, 12.665], [1.712, 0.873, 5.612], [9.902, 5.347, 14.5], [9.718, 4.746, 13.021], [3.749, 3.09, 21.51], [6.17, 8.817, 17.936], [2.367, 4.859, 19.949], [8.949, 8.336, 23.465], [3.253, 9.571, 15.68], [10.246, 3.085, 23.093], [2.335, 8.338, 21.992], [4.998, 3.086, 23.094], [6.47, 10.086, 21.702], [7.619, 1.466, 17.354], [5.404, 0.063, 18.382], [8.998, 6.585, 21.507], [9.122, 9.935, 19.441], [8.949, 1.338, 23.464], [10.246, 6.585, 23.092], [10.247, 10.085, 23.094], [7.583, 1.336, 21.989], [1.638, 6.505, 18.922], [9.549, 1.934, 17.071], [3.05, 3.15, 19.229], [6.09, 1.582, 13.486], [8.998, 10.085, 21.507], [3.7, 8.339, 23.468], [7.328, 6.127, 16.264], [10.256, 7.958, 18.944], [3.7, 4.842, 23.469], [2.334, 4.839, 21.993], [5.263, 6.216, 19.721], [4.932, 4.259, 19.211], [0.89, 4.836, 23.515], [3.7, 1.339, 23.467], [8.95, 4.837, 23.465], [1.221, 6.588, 21.704], [6.602, 6.772, 18.227], [9.0, 3.086, 21.506], [6.143, 8.335, 23.513], [2.882, 1.261, 19.9], [6.471, 3.085, 21.704], [1.494, 8.035, 17.37], [4.997, 10.085, 23.094], [1.062, 1.138, 16.79], [8.732, 5.523, 17.478], [6.142, 1.336, 23.515], [10.066, 4.21, 15.623], [1.22, 3.086, 21.706], [1.221, 10.088, 21.705], [7.584, 4.836, 21.989], [8.023, 1.041, 19.399], [2.333, 1.337, 21.993], [8.672, 6.412, 19.343], [7.826, 8.408, 19.801], [7.583, 8.336, 21.99], [3.638, 9.948, 19.325], [2.362, 8.363, 19.856], [6.853, 3.235, 17.315], [3.749, 10.087, 21.509], [4.997, 6.585, 23.093], [6.47, 6.585, 21.702], [3.749, 6.589, 21.509], [7.292, 5.167, 19.973], [10.367, 5.323, 19.298], [0.892, 8.336, 23.517], [1.741, 2.57, 15.668], [1.236, 2.64, 18.325], [10.261, 4.014, 17.596], [1.45, 5.066, 17.346], [1.298, 10.113, 15.335], [0.892, 1.335, 23.517], [8.161, 9.742, 17.486], [6.142, 4.835, 23.515], [3.658, 6.362, 18.279], [0.314, 10.081, 18.224], [9.654, 8.678, 15.877], [4.042, 6.523, 16.573], [4.604, 8.225, 16.577], [5.797, 0.865, 14.652], [2.839, 0.064, 17.419], [8.47, 8.866, 16.378], [0.577, 8.405, 14.795], [2.432, 7.879, 14.718], [2.423, 4.078, 16.19], [2.18, 6.439, 14.414], [4.598, 0.187, 14.789], [3.717, 3.378, 17.222], [2.457, 5.972, 13.108], [5.334, 3.995, 17.502], [5.437, 5.378, 16.337], [5.026, 8.301, 19.531], [10.376, 5.698, 10.813], [7.303, 8.151, 16.121], [2.858, 3.585, 11.972], [0.58, 8.719, 18.075]]}, "structure_after_r2SCAN": {"cell_angstrom": [10.5, 10.5, 29.0], "elements": "O Si O Si O O O O O O Si O Si O O O O Si O Si O O O Si O O Si O O O O Si Si Si O O Si O Si O O O O O O O Si Si Si O Si O Si Si O Si O O O O Si O Si Si O O O O O O Si O O Hf O O Hf Hf Hf Hf O Hf O O Hf O Hf Hf Hf Hf O Hf O O O Hf O O Hf Hf O O O O O O O O O O O Hf Hf O O O O O Hf O Hf Hf O Hf Hf O O O Hf O O O O O O O Hf O O O O O O O O Al O B O B Al O Al B O O O Al O O O O O B", "tags": "01110011101001001010010001100110000011100011000111010000011110111111101121121222211212222111122112211222212212121121222121121112222112111112121111111111111111111111", "positions_angstrom": [[3.092, 1.121, 7.849], [0.442, 8.738, 11.742], [5.478, 5.88, 9.849], [5.963, 9.032, 11.113], [2.183, 6.984, 6.058], [3.866, 6.94, 8.099], [1.786, 2.23, 9.842], [10.338, 8.161, 10.332], [2.872, 0.861, 11.8], [9.058, 6.115, 8.767], [2.924, 9.932, 11.008], [5.565, 9.463, 7.691], [1.804, 0.98, 8.815], [7.588, 5.768, 11.619], [3.583, 2.873, 6.035], [0.832, 9.074, 6.696], [9.389, 1.362, 10.171], [8.568, 6.41, 7.257], [2.099, 10.118, 9.625], [7.041, 9.083, 8.252], [3.903, 4.361, 8.332], [10.418, 8.055, 13.072], [1.005, 6.893, 8.37], [4.42, 4.039, 6.818], [9.868, 6.897, 6.367], [5.827, 7.617, 11.863], [7.024, 1.148, 12.189], [9.535, 0.22, 5.688], [8.294, 2.97, 8.318], [0.575, 2.238, 12.134], [4.472, 9.546, 10.764], [8.001, 0.454, 6.221], [0.483, 0.132, 6.423], [3.167, 1.306, 6.244], [6.786, 10.088, 5.483], [8.024, 4.979, 6.634], [3.272, 5.077, 11.961], [4.891, 5.235, 12.269], [9.058, 5.027, 11.503], [7.524, 7.674, 7.499], [7.779, 2.079, 6.042], [0.487, 0.898, 7.87], [6.923, 8.863, 9.819], [0.58, 6.184, 14.678], [7.997, 10.326, 7.75], [5.934, 3.531, 7.025], [3.774, 6.914, 6.454], [8.239, 2.46, 9.869], [2.05, 2.229, 11.455], [2.098, 8.761, 11.761], [7.532, 3.424, 6.966], [2.866, 5.358, 15.257], [3.947, 5.738, 9.205], [5.308, 9.598, 6.094], [4.627, 8.132, 5.742], [0.841, 7.464, 6.846], [4.285, 0.281, 5.676], [6.896, 1.885, 10.699], [6.76, 10.058, 12.049], [-0.001, 10.271, 11.825], [9.882, 1.218, 11.724], [4.343, 5.45, 5.99], [10.362, 6.738, 9.55], [6.003, 6.075, 11.383], [8.687, 3.725, 10.702], [8.379, 5.865, 14.596], [6.627, 0.581, 15.531], [2.956, 5.702, 10.47], [8.564, 1.403, 12.67], [1.712, 0.873, 5.612], [9.816, 5.144, 14.395], [9.706, 4.589, 12.907], [3.607, 2.8, 21.313], [6.045, 8.568, 17.763], [2.228, 4.576, 19.753], [8.807, 8.046, 23.268], [3.17, 9.368, 15.49], [10.104, 2.795, 22.896], [2.193, 8.048, 21.795], [4.856, 2.796, 22.897], [6.328, 9.796, 21.505], [7.47, 1.217, 17.222], [5.275, -0.186, 18.204], [8.856, 6.295, 21.31], [8.989, 9.662, 19.261], [8.807, 1.048, 23.267], [10.104, 6.295, 22.895], [10.105, 9.795, 22.896], [7.441, 1.046, 21.792], [1.5, 6.223, 18.726], [9.409, 1.683, 16.946], [2.922, 2.874, 19.036], [5.998, 1.511, 13.41], [8.856, 9.794, 21.31], [3.558, 8.049, 23.271], [7.182, 5.87, 16.085], [10.096, 7.702, 18.762], [3.558, 4.552, 23.272], [2.192, 4.549, 21.796], [5.114, 5.959, 19.522], [4.793, 4.01, 19.01], [0.748, 4.546, 23.318], [3.558, 1.049, 23.27], [8.808, 4.547, 23.268], [1.079, 6.298, 21.507], [6.456, 6.512, 18.041], [8.858, 2.796, 21.309], [6.001, 8.045, 23.316], [2.737, 0.977, 19.711], [6.329, 2.795, 21.507], [1.33, 7.768, 17.185], [4.855, 9.795, 22.897], [0.916, 0.88, 16.601], [8.574, 5.243, 17.294], [6.0, 1.045, 23.318], [9.96, 3.963, 15.471], [1.078, 2.796, 21.508], [1.079, 9.798, 21.508], [7.442, 4.546, 21.792], [7.863, 0.758, 19.269], [2.191, 1.047, 21.796], [8.522, 6.145, 19.145], [7.681, 8.136, 19.617], [7.441, 8.046, 21.793], [3.493, 9.679, 19.125], [2.218, 8.083, 19.666], [6.715, 2.983, 17.147], [3.607, 9.797, 21.312], [4.855, 6.295, 22.896], [6.328, 6.295, 21.505], [3.607, 6.299, 21.312], [7.164, 4.887, 19.78], [10.226, 5.066, 19.106], [0.75, 8.046, 23.32], [1.593, 2.308, 15.48], [1.13, 2.372, 18.136], [10.126, 3.75, 17.429], [1.33, 4.779, 17.18], [1.201, 9.882, 15.163], [0.75, 1.045, 23.32], [8.031, 9.508, 17.326], [6.0, 4.545, 23.318], [3.521, 6.11, 18.077], [0.194, 9.82, 18.063], [9.54, 8.464, 15.74], [3.909, 6.301, 16.376], [4.485, 8.0, 16.403], [5.713, 0.688, 14.509], [2.717, -0.194, 17.237], [8.346, 8.633, 16.218], [0.49, 8.177, 14.71], [2.352, 7.644, 14.647], [2.297, 3.801, 16.012], [2.066, 6.226, 14.312], [4.518, -0.0, 14.614], [3.59, 3.091, 17.03], [2.334, 5.848, 12.993], [5.189, 3.738, 17.3], [5.29, 5.133, 16.157], [4.885, 8.042, 19.346], [10.364, 5.703, 10.792], [7.196, 7.894, 15.976], [2.911, 3.496, 11.944], [0.433, 8.457, 17.904]]}, "run_times": ["melt and quench of 2 cells with the learned potential PET-MAD, 64 runs (164 atoms): 2,103 to 6,297 s each on 4 vCPUs (AMD EPYC, Intel Xeon).", "r²SCAN relaxation, 128 runs (164 atoms): 118 to 925 s each on 16 vCPUs (AMD EPYC, Intel Xeon).", "HSE06 single point, 4 runs (164 atoms): 369 to 558 s each on 16 vCPUs (AMD EPYC)."]}